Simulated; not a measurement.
{"formula": "AgAlO2", "space_group": "Pna2_1", "property": "point defect", "of": {"defect": "Al vacancy"}, "method": {"name": "HSE06 supercell at one k-point, with the atoms held where r²SCAN left them after a search in PBEsol, and corrected for its size", "program": "VASP 6.6.1, with our DFT code for the band gap and the permittivities, and pydefect 0.10.1 for the correction", "known_error": "This sort of defect wasn't checked systematically, but donors' levels deeper than 0.1 eV were 0.3 eV from measured ones on average, and anion vacancies' 0.5 eV; it binds localised holes less deeply than our study in r²SCAN, by up to 2 eV in the widest gaps."}, "notes": ["Charges from +1 to −3 were calculated, in a supercell of 64 atoms whose images lie 10.3 Å apart. There, at one mean-value k-point, away from Γ, VASP relaxed 43 defect structures with PBEsol, and then, with r²SCAN, the best at each charge that the defect held. A relaxation stops, often at its first step in the second functional, once it is predicted to gain under 4 meV more in the first or 8 meV in the second, and that gain is counted. One that runs out of steps may have up to 50 meV left. The size correction (after Kumagai and Oba) uses a static permittivity of 7.6 to 9.8 by axis.", "VASP then ran HSE06 on six of the defect's structures and on the perfect cell, with the atoms held. Those are the states that were stable in r²SCAN or might become so, and the hybrid hasn't tested any other charge. The valence-band top is the perfect cell's highest level, moved by r²SCAN's step from its k-point to the true top, and the gap of 2.4 eV is HSE06's by our DFT code.", "Each charge's spin was chosen at a k-point that splits degenerate levels, and in PBEsol unless another came close there, so a higher one may be the true one. Only the nearest neighbours are listed, so longer bonds may be left out.", "The remaining notes are on the crystal's structure and ground state.", "A real form can lie above another if it is made at high pressure or temperature. DFT can also misrank two forms, as r²SCAN puts rutile above anatase, and hcp Co above bcc.", "r²SCAN puts Cu's and Ag's filled d levels too high, so such a compound's gap is typically 0.8 to 1.5 eV too narrow, and can close."], "caution": "Some of these results are doubtful; see the notes after them.", "structure": {"cell": {"a": 5.395, "b": 6.97, "c": 5.417}, "sites": [["Ag", "4a", 0.053, 0.135, 0], ["Al", "4a", 0.0643, 0.6245, -0.0002], ["O", "4a", 0.0313, 0.5682, 0.3145], ["O", "4a", 0.1217, 0.1735, 0.4355]], "relaxed_in": "r²SCAN", "starting_structure": "a measured one from the Crystallography Open Database"}, "values": {"host_band_gap_eV": 2.39, "stable_charges": [1, 0, -1, -2, -3], "transition_levels": [{"charges": "+1/0", "above_valence_band_eV": 0.66, "below_conduction_band_eV": 1.73}, {"charges": "0/-1", "above_valence_band_eV": 1.07, "below_conduction_band_eV": 1.32}, {"charges": "-1/-2", "above_valence_band_eV": null, "below_conduction_band_eV": null}, {"charges": "-2/-3", "above_valence_band_eV": 2.32, "below_conduction_band_eV": 0.07}]}, "ground_state": {"method": "r²SCAN", "program": "our DFT code", "energy_above_hull_meV_per_atom": 83, "magnetic_order": "none"}, "notes_on_the_results": {"notes": ["A hybrid can put a charge's structures and spins in another order than r²SCAN does, and tends to favour bonds between anions. So any other one that r²SCAN had relaxed was to be repeated too, if by r²SCAN's differences of energy it would come within 0.2 eV of being stable in HSE06, or within 0.8 eV where it has more such bonds than r²SCAN's choice. That added two runs, at a charge of +1. For the charge of +1, a state with one more such bond and no unpaired electron lies 0.29 eV below the first one that HSE06 ran, and takes its place. r²SCAN had put it 0.49 eV above its own choice.", "As the Fermi level rises through the gap, the defect's charge goes from +1 to 0, then −1, then −2, then −3. (+1/0) lies 0.66 eV above the valence-band top and 1.73 eV below the conduction-band bottom. (0/−1) lies 1.07 eV above the valence-band top and 1.32 eV below the conduction-band bottom. (−2/−3) lies 2.32 eV above the valence-band top and 0.07 eV below the conduction-band bottom.", "At a charge of −3, one Ag atom nearby moves 1.2 Å towards the site, and then has 4 O at 2.18 to 2.51 Å, while 2 other Ag atoms move 0.7 to 1.1 Å towards the site. At a charge of −2, with one unpaired electron and 79% of the atoms' spin on one Ag and two O, one Ag atom nearby moves 1.6 Å towards the site, and then has 3 O at 2.06 to 2.31 Å, while one other Ag atom moves 0.9 Å towards the site. At a charge of −1, with two unpaired electrons and 70% of the atoms' spin on three O and two Ag, one Ag atom nearby moves 1.4 Å towards the site, and then has 3 O at 2.09 to 2.37 Å, while one other Ag atom moves 0.9 Å towards the site. At a charge of 0, with three unpaired electrons and 74% of the atoms' spin on three Ag and four O, one Ag atom nearby moves 1.4 Å towards the site, and then has 3 O at 2.05 to 2.35 Å, while one other Ag atom moves 0.8 Å towards the site. At a charge of +1, one O atom nearby moves 1.7 Å, into the empty site, and then has 2 O at 1.44 to 1.52 Å.", "At a charge of +1, HSE06 leaves a force of 1.3 eV/Å, net of any in the perfect cell, on an atom, so that state might gain up to some tenths of an eV by relaxing.", "At a charge of +1 at least one starting structure didn't settle, or rearranged the whole cell, and is left out. At a charge of −1 or above, the vacancy's holes can bond the anions around it in many ways. So further starting structures brought those anions together, or moved one towards the empty site. The most promising new structures, if any, were also relaxed in r²SCAN, and count where it finds them clearly lower. A still lower one isn't ruled out. That near the conduction-band bottom, and at so high a charge, (−2/−3) may not lie in the gap at all, given the error of the correction for the cell's size.", "In the study in r²SCAN, the last hole at a charge of +1 is bound hardly more deeply, if at all, than one that traps itself in the perfect crystal, which gains 0.63 eV with its self-interaction avoided. So it may belong or pass to the host, and that charge may not be stable.", "Separate calculations, on this crystal or similar ones, suggest that, at a charge of −2, the vacancy may have a lower structure than this search found, in which an atom of another element has left its own site for the empty one. So the values that this is estimated to change most aren't given, and others may be off by some tenths of an eV. The other values and notes are for the structures that were found, which may persist behind a barrier that wasn't calculated.", "The remaining notes are on the crystal's structure and ground state.", "The crystal lies 83 meV per atom above another structure of this formula, a measured one (COD 1509232) in space group P6_3/mmc."]}, "run_times": {"this_property": ["Our DFT code, r²SCAN single point (16 atoms, 54 k-points): 9 s on 4 vCPUs (AMD EPYC).", "Our DFT code, HSE06 single point (16 atoms, 90 k-points): 58 s on 16 vCPUs (AMD EPYC).", "Our DFT code, r²SCAN single point with band energies (16 atoms, 108 k-points, bands at 4 k-points): 19 s on 4 vCPUs (AMD EPYC).", "Our DFT code, r²SCAN DFPT Γ-point phonons, permittivity and Born charges with their ground state (16 atoms, 96 k-points, further k-points of its own for the field's response): 84 s on 16 vCPUs (AMD EPYC).", "pydefect, finite-size charge corrections, 61 runs: 2 to 5 s each on 4 vCPUs, summing to 2.4 min.", "Its runs, timed or not, include those on the perfect crystal, and the semilocal search for the defect's structures."]}}